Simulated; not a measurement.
{"formula": "ScRh3B2", "space_group": "P6/mmm", "property": "Bader charges", "method": {"name": "r²SCAN, with Bader's analysis of the density", "program": "our DFT code", "known_error": "In our tests on over 100 crystals, our DFT code's and VASP's mean charges of an element differed by 0.01 e in the median, and by about 0.3 e at most, in perchlorates, where our DFT code's match a calculation with all the electrons."}, "notes": ["A Bader charge is not an oxidation state: in a salt it's usually smaller, and in an alloy it also counts how the atoms share the space.", "Our own script averages the atoms' charges, and gives any maximum of the density on a bond between two like atoms of a non-metal or metalloid to those atoms.", "Electrons between the atoms, as in an electride, count as an atom's unless the density has a maximum there.", "The remaining notes are on the crystal's structure and ground state.", "r²SCAN can give a metal moments that are too large, or that the real one lacks, and can choose the wrong order."], "caution": "The crystal's structure or ground state is in some doubt; see the notes after the results.", "values": {"mean_charges_e": {"Sc": 1.53, "Rh": -0.5, "B": -0.02}, "mean_basin_volumes_Å3": {"Sc": 11.7, "Rh": 16.3, "B": 7.3}}, "structure": {"cell": {"a": 5.475, "c": 2.9}, "sites": [["Sc", "1a", 0, 0, 0], ["Rh", "3g", 0.5, 0, 0.5], ["B", "2c", "1/3", "2/3", 0]], "relaxed_in": "r²SCAN", "starting_structure": "a calculated one, made by putting other elements into a structure from the Materials Project or the Crystallography Open Database and relaxing it with the learned potential PET-OMat"}, "ground_state": {"method": "r²SCAN", "program": "our DFT code", "energy_above_hull_meV_per_atom": 23, "magnetic_order": "antiferromagnetic", "kind_of_order_is_decided_in_this_method": false}, "notes_on_the_results": {"notes": ["The remaining notes are on the crystal's structure and ground state.", "The magnetic order is undecided, since the lowest states are too close to rank with confidence."]}, "run_times": {"this_property": ["Our DFT code, r²SCAN single point with Bader charges (12 atoms, 850 k-points, spin-polarised): 32 s on 16 vCPUs (AMD EPYC)."]}}